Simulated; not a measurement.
{"formula": "Zr3TiZn2", "space_group": "Cmmm", "property": "electric field gradients and quadrupole couplings", "method": {"name": "r²SCAN", "program": "dft", "known_error": "In our tests on 74 crystals, none a known magnet or with a U, 83 quadrupole couplings lay typically 10% from the measured ones, but small ones can be far off, and in four salts with nearly degenerate d orbitals Fe's Mössbauer splittings were mostly 1.6 to 3 times too large."}, "notes": ["The gradients are for atoms at rest. Vzz is the tensor's principal value of largest size. A coupling is the size of eQVzz/h, for the isotope's tabulated quadrupole moment Q (Stone, IAEA, INDC(NDS)-0833, 2021). A site's number counts its element's sites in the structure's order.", "The gradients are those of the magnetic state, whose order, uneven filling of the orbitals or slight distortion can give a site a gradient or an asymmetry that the structure's symmetry forbids. Where it makes a site's atoms differ, the largest is given. An NQR line leaves out the hyperfine field of that order, which would split it.", "The remaining notes are on the crystal's structure and ground state.", "r²SCAN can give a metal moments that are too large, or that the real one lacks, and can choose the wrong order."], "caution": "Some of these results are doubtful; see the notes after them.", "values": {"sites": {"Zr1": {"Vzz_1e21_V_per_m2": 1.42, "asymmetry": 0.43, "isotope": "91Zr", "quadrupole_coupling_size_MHz": 6.03, "highest_NQR_line_MHz": 1.75}, "Zr2": {"Vzz_1e21_V_per_m2": 1.87, "asymmetry": 0.16, "isotope": "91Zr", "quadrupole_coupling_size_MHz": 7.95, "highest_NQR_line_MHz": 2.37}, "Ti": {"Vzz_1e21_V_per_m2": 1.86, "asymmetry": 0.87, "isotope": "49Ti", "quadrupole_coupling_size_MHz": 11.1, "highest_NQR_line_MHz": 2.19}, "Zn": {"Vzz_1e21_V_per_m2": 1.48, "asymmetry": 0.57, "Vzz_axis": "along c", "isotope": "67Zn", "quadrupole_coupling_size_MHz": 4.35, "highest_NQR_line_MHz": 1.24}}}, "structure": {"cell": {"a": 4.721, "b": 14.506, "c": 3.366}, "sites": [["Zr", "2a", 0, 0, 0], ["Zr", "4i", 0, 0.3278, 0], ["Ti", "2c", 0.5, 0, 0.5], ["Zn", "4j", 0, 0.1586, 0.5]], "relaxed_in": "r²SCAN", "starting_structure": "a calculated one from the Alexandria database"}, "ground_state": {"method": "r²SCAN", "program": "dft", "energy_above_hull_meV_per_atom": 26, "magnetic_order": "antiferromagnetic"}, "notes_on_the_results": {"notes": ["At Zr1, Zr2 and Ti, a coarser mesh of k-points may change the gradient by up to a quarter, or by 0.04 × 10²¹ V/m² where it is small.", "Where the asymmetry is near 1, Vzz's sign and axis say little."]}, "run_times": {"this_property": ["r²SCAN single point with electric field gradients, 2 runs (12 atoms, spin-polarised): 15 s (432 k-points) and 26 s (960 k-points) on 16 vCPUs (AMD EPYC)."]}}